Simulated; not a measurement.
{"formula": "LiFePtO4", "space_group": "Imma", "property": "effective masses", "method": {"name": "r²SCAN+U without spin–orbit coupling or phonons, as the bare bands' conductivity masses, averaged over each edge's carriers at 300 K", "program": "The DFT code and BoltzTraP2 26.3.1", "known_error": "We have no test on magnets, whose masses depend strongly on the functional and the U."}, "notes": ["A carrier's mass is the harmonic mean over directions.", "The distance to the next band is the least at one k-point, among the states within 0.1 eV of the edge.", "Spin–orbit coupling on its heavy atoms can change the masses markedly.", "The moments are held in their order, which a real crystal may have lost at 300 K. Another order, even of nearly the same energy, can halve or double a heavy mass.", "These masses can depend strongly on the U, and with the same U two codes differed by a quarter in one of our tests. Real carriers in such a crystal may hop as small polarons, which are left out.", "The remaining notes are on the crystal's structure and ground state.", "In our tests on oxides, the gap in r²SCAN with a U missed measured ones by 0.5 eV on average, and was about as often too wide as too narrow.", "r²SCAN+U can choose the wrong magnetic order, or give one to a crystal that really has none."], "caution": "Some of these results are doubtful; see the notes after them.", "structure": {"cell": {"a": 5.934, "b": 6.121, "c": 8.507}, "sites": [["Li", "4e", 0, 0.25, 0.6399], ["Fe", "4c", 0.25, 0.25, 0.25], ["Pt", "4a", 0, 0, 0], ["O", "8h", 0, 0.0257, 0.2381], ["O", "8i", 0.2242, 0.25, 0.0083]], "relaxed_in": "r²SCAN+U (U = 2.5 eV on Fe)", "starting_structure": "a calculated one, made by putting other elements into a structure from the Materials Project or the Crystallography Open Database and relaxing it with the learned potential PET-OMat"}, "values": {"electron_mass_mₑ": 2.5, "electron_masses_by_direction_mₑ": {"along b": 1.7, "along c": 2.6, "along a": 5.0}, "electron_density_of_states_mass_mₑ": 4.0, "effective_density_of_conduction_states_at_300_K_per_cm3": 2e+20, "distance_to_the_next_conduction_band_of_its_spin_eV": 0.0, "hole_mass_mₑ": 1.8, "hole_masses_by_direction_mₑ": {"along a": 0.76, "along c": 5.1, "along b": 6.8}, "hole_density_of_states_mass_mₑ": 2.6, "effective_density_of_valence_states_at_300_K_per_cm3": 1.1e+20, "distance_to_the_next_valence_band_of_its_spin_eV": 0.32}, "ground_state": {"method": "r²SCAN+U", "program": "dft", "energy_above_hull_meV_per_atom": 0, "magnetic_order": "antiferromagnetic"}, "notes_on_the_results": {"notes": ["HSE06 puts a band edge in another valley, so the masses may differ from these.", "The gap of these bands, 1.61 eV, is well under HSE06's, 2.72, but HSE06 can overstate the gaps of such compounds, so either may be the nearer.", "The magnetic cell is twice as large as the crystal's primitive cell. That folds the bands, so the next band can be the same one, brought from another wavevector."]}, "run_times": {"this_property": ["r²SCAN+U single point with band energies, 7 runs (28 atoms, 144 k-points, spin-polarised): from 21 s (bands at 10 k-points) to 68 s (bands at 320 k-points) on 16 vCPUs (AMD EPYC), summing to 5.2 min.", "BoltzTraP2, band interpolation and Boltzmann transport (28 atoms, 16 bands, 510 irreducible k-points): 21 s on 4 vCPUs (AMD EPYC).", "Together these used 84 vCPU-minutes."]}}